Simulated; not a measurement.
{"formula": "Zr3Pd4Bi2Sb2", "space_group": "I-42m", "property": "surface energy and band edges", "of": {"face": "(0 0 1)", "terminations": ["half a plane of Pd, with Sb at 1.36 Å beneath it as cut", "half a plane of Pd, with ZrBi2 at 1.70 Å beneath it as cut"]}, "method": {"name": "r²SCAN on a slab", "program": "dft"}, "notes": ["The cut leaves half of one plane on each side, and a face that ends in a whole plane can have very different values.", "The cut breaks 7.4 Zr–Pd (2.71 to 2.74 Å), 4.9 Pd–Bi (2.83 Å), 4.9 Pd–Sb (2.70 to 2.73 Å), 4.9 Zr–Bi (3.18 Å) and 2.5 Zr–Sb (3.32 Å) bonds per nm², for the two new faces together.", "The slab's two sides differ, so its energy and stress are their means, and any pair of numbers is in the order of the terminations.", "The slab is bare and stoichiometric. A learned potential (PET-OMat) chose its cut.", "The values leave out spin–orbit coupling.", "The remaining notes are on the crystal's structure and ground state.", "Without spin–orbit coupling, the gap in r²SCAN of a compound of Pb, Bi or Po can be far wider than the real one, as it is in PbTe and Bi₂Te₃."], "caution": "Some of these results are doubtful; see the notes after them.", "structure": {"cell": {"a": 6.389, "c": 12.739}, "sites": [["Zr", "2a", 0, 0, 0], ["Zr", "4d", 0, 0.5, 0.25], ["Pd", "8i", 0.2383, 0.2383, 0.1331], ["Bi", "4c", 0, 0.5, 0], ["Sb", "4e", 0, 0, 0.2604]], "relaxed_in": "r²SCAN", "starting_structure": "a calculated one from the Open Quantum Materials Database", "slab": {"atoms": 33, "thickness_A": 19.1, "surface_cell": {"a": 6.39, "b": 6.39, "gamma": 90.0}}}, "values": {"mean_surface_energy_J_per_m2": null, "ionisation_energy_eV": null, "electron_affinity_eV": null}, "ground_state": {"method": "r²SCAN", "program": "dft", "energy_above_hull_meV_per_atom": 0, "magnetic_order": "none"}, "notes_on_the_results": {"notes": ["As cut, the slab has an electric field inside, from a polar cut or from charge that passes between its sides, and it wasn't relaxed. Another termination of this face needn't have one. Such a field tilts a slab's levels, and makes its energy depend on its thickness. So its figures are unreliable, and none is given as a value."], "on_the_method": {"known_error": "None applies, since it gives no value."}}, "run_times": {"this_property": ["The learned potential PET-OMat, first guess at the structure, which DFT may not use (11 atoms): 5 s on 4 vCPUs (AMD EPYC).", "The learned potential PET-OMat, screening and relaxations of candidate slabs, 3 runs (at most 128 atoms): from 70 s (1 face) to 4.9 min (12 faces) on 16 vCPUs (AMD EPYC), summing to 7.6 min.", "r²SCAN relaxation in a fixed cell, 11 runs (cell with vacuum): from 27 s (22 atoms, 30 k-points, 2 steps) to 3.7 min (66 atoms, 18 k-points, 4 steps) on 16 vCPUs, summing to 14 min.", "r²SCAN single point, 22 runs: from 14 s (11 atoms, 165 k-points) to 3.9 min (66 atoms, 45 k-points, cell with vacuum) on 16 vCPUs, summing to 24 min.", "r²SCAN single point, 3 runs: from 40 s (11 atoms, 150 k-points) to 61 s (44 atoms, 6 k-points, cell with vacuum) on 4 vCPUs (Intel Xeon), summing to 2.5 min.", "r²SCAN single point with band energies, 2 runs (66 atoms, bands at 14 k-points, cell with vacuum): 97 s (15 k-points) and 3.8 min (36 k-points) on 16 vCPUs (AMD EPYC).", "r²SCAN single point with band energies (11 atoms, 75 k-points, bands at 1 k-point): 12 s on 4 vCPUs (Intel Xeon).", "HSE06 single point with band energies (11 atoms, 75 k-points, bands at 6 k-points): 46 s on 16 vCPUs (AMD EPYC).", "HSE06 single point, 4 runs (cell with vacuum): from 93 s (22 atoms, 12 k-points) to 7.6 min (44 atoms, 8 k-points) on 16 vCPUs (AMD EPYC), summing to 18 min.", "Together these used 19 vCPU-hours.", "These runs were for 6 cuts of its faces together."]}}